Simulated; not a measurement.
{"formula": "Sr2V3O8(OH)", "space_group": "P2_1/m", "property": "infrared spectrum", "method": {"name": "r²SCAN+U (U = 1 eV on V), from the harmonic vibrations at Γ and the Born charges, with those charges from Berry phases, and with the electronic permittivity in HSE06", "program": "dft", "known_error": "In our tests of r²SCAN on 200 measured infrared and Raman lines of 41 crystals, half of the frequencies were within 1.6% and nine in ten within 7%, soft ones worst, but no intensity was compared with a measurement; none of those tests was on a magnet."}, "notes": ["In our tests HSE06's electronic permittivity was 5% below the measured one in MnO, and 7 to 25% below PBEsol+U's in four oxides.", "By symmetry, the optical modes are 26Ag + 16Bg, seen in Raman spectra alone; and 18Au + 27Bu, seen in infrared spectra alone.", "Only a few kinds of bond are examined in naming a mode's motion, so it may also stretch others.", "The lines are at their harmonic, transverse frequencies, and a negative one is imaginary. Stability away from Γ wasn't calculated. Intensities are areas, averaged over directions and for a mole of the formula as it's written. A relative one has the largest as 100, and is null where symmetry forbids the line. Brackets give the direction of the field that is absorbed. Only the main shares of the kinetic energy are given.", "Harmonic stretches of bonds to H lie several per cent above the real ones.", "The remaining notes are on the crystal's structure and ground state.", "In our tests on oxides, the gap in r²SCAN with a U missed measured ones by 0.5 eV on average, and was about as often too wide as too narrow.", "r²SCAN+U can choose the wrong magnetic order, or give one to a crystal that really has none."], "caution": "Some of these results are doubtful; see the notes after them.", "structure": {"cell": {"a": 7.611, "b": 6.116, "c": 8.773, "beta": 111.88}, "sites": [["Sr", "2e", 0.2628, 0.25, 0.7514], ["Sr", "2e", 0.6712, 0.25, 0.5902], ["V", "2a", 0, 0, 0], ["V", "2e", 0.0393, 0.25, 0.3407], ["V", "2e", 0.4434, 0.25, 0.1761], ["O", "2e", 0.1953, 0.25, 0.0575], ["O", "2e", 0.2705, 0.25, 0.4553], ["O", "2e", 0.5471, 0.25, 0.0375], ["O", "2e", 0.8183, 0.25, 0.9205], ["O", "2e", 0.9247, 0.25, 0.4701], ["O", "4f", 0.0144, 0.5117, 0.7801], ["O", "4f", 0.4889, 0.527, 0.7003], ["H", "2e", 0.7135, 0.25, 0.9621]], "relaxed_in": "r²SCAN+U (U = 1 eV on V)", "starting_structure": "a measured one from the Crystallography Open Database"}, "values": {"infrared_active_lines": 45, "strongest_line_cm-1": null, "as_calculated_for_the_unstable_structure": {"strongest_line_cm-1": 3124, "its_intensity_km_per_mol": 3480, "total_intensity_km_per_mol": 14371, "highest_polar_longitudinal_frequency_cm-1": 3165, "lines": [{"frequency_cm-1": -26, "symmetry": "Au (∥ b)", "relative_intensity": 0, "raman_active": false, "kinetic_energy": "O 50%, Sr 46%"}, {"frequency_cm-1": 56, "symmetry": "Bg", "relative_intensity": null, "raman_active": true, "kinetic_energy": "Sr 61%, O 35%"}, {"frequency_cm-1": 72, "symmetry": "Bu (⊥ b)", "relative_intensity": 0, "raman_active": false, "kinetic_energy": "Sr 46%, O 41%"}, {"frequency_cm-1": 83, "symmetry": "Au (∥ b)", "relative_intensity": 4, "raman_active": false, "kinetic_energy": "Sr 45%, O 39%, V 15%"}, {"frequency_cm-1": 87, "symmetry": "Bg", "relative_intensity": null, "raman_active": true, "kinetic_energy": "Sr 81%"}, {"frequency_cm-1": 92, "symmetry": "Ag", "relative_intensity": null, "raman_active": true, "kinetic_energy": "Sr 72%, O 22%"}, {"frequency_cm-1": 93, "symmetry": "Ag", "relative_intensity": null, "raman_active": true, "kinetic_energy": "Sr 66%, O 19%, V 15%"}, {"frequency_cm-1": 100, "symmetry": "Au (∥ b)", "relative_intensity": 1, "raman_active": false, "kinetic_energy": "O 77%, V 19%"}, {"frequency_cm-1": 106, "symmetry": "Ag", "relative_intensity": null, "raman_active": true, "kinetic_energy": "Sr 65%, O 22%"}, {"frequency_cm-1": 107, "symmetry": "Bu (⊥ b)", "relative_intensity": 5, "raman_active": false, "kinetic_energy": "Sr 58%, O 27%, V 15%"}, {"frequency_cm-1": 122, "symmetry": "Ag", "relative_intensity": null, "raman_active": true, "kinetic_energy": "Sr 70%, O 20%"}, {"frequency_cm-1": 125, "symmetry": "Bu (⊥ b)", "relative_intensity": 3, "raman_active": false, "kinetic_energy": "Sr 67%, V 19%"}, {"frequency_cm-1": 131, "symmetry": "Au (∥ b)", "relative_intensity": 0, "raman_active": false, "kinetic_energy": "O 43%, Sr 42%, V 15%"}, {"frequency_cm-1": 135, "symmetry": "Bg", "relative_intensity": null, "raman_active": true, "kinetic_energy": "O 53%, Sr 37%"}, {"frequency_cm-1": 146, "symmetry": "Ag", "relative_intensity": null, "raman_active": true, "kinetic_energy": "O 73%, Sr 17%"}, {"frequency_cm-1": 152, "symmetry": "Au (∥ b)", "relative_intensity": 0, "raman_active": false, "kinetic_energy": "O 48%, V 43%"}, {"frequency_cm-1": 156, "symmetry": "Bu (⊥ b)", "relative_intensity": 2, "raman_active": false, "kinetic_energy": "Sr 79%"}, {"frequency_cm-1": 156, "symmetry": "Ag", "relative_intensity": null, "raman_active": true, "kinetic_energy": "Sr 55%, O 30%, V 15%"}, {"frequency_cm-1": 157, "symmetry": "Bg", "relative_intensity": null, "raman_active": true, "kinetic_energy": "O 60%, V 33%"}, {"frequency_cm-1": 159, "symmetry": "Bu (⊥ b)", "relative_intensity": 4, "raman_active": false, "kinetic_energy": "O 48%, V 43%"}, {"frequency_cm-1": 169, "symmetry": "Bg", "relative_intensity": null, "raman_active": true, "kinetic_energy": "O 69%, V 28%"}, {"frequency_cm-1": 171, "symmetry": "Ag", "relative_intensity": null, "raman_active": true, "kinetic_energy": "O 36%, V 34%, Sr 29%"}, {"frequency_cm-1": 173, "symmetry": "Bu (⊥ b)", "relative_intensity": 5, "raman_active": false, "kinetic_energy": "Sr 52%, O 29%, V 20%"}, {"frequency_cm-1": 187, "symmetry": "Au (∥ b)", "relative_intensity": 2, "raman_active": false, "kinetic_energy": "O 79%"}, {"frequency_cm-1": 188, "symmetry": "Ag", "relative_intensity": null, "raman_active": true, "kinetic_energy": "O 74%, V 17%"}, {"frequency_cm-1": 193, "symmetry": "Ag", "relative_intensity": null, "raman_active": true, "kinetic_energy": "O 51%, V 39%"}, {"frequency_cm-1": 195, "symmetry": "Bu (⊥ b)", "relative_intensity": 0, "raman_active": false, "kinetic_energy": "O 80%, V 17%"}, {"frequency_cm-1": 207, "symmetry": "Bg", "relative_intensity": null, "raman_active": true, "kinetic_energy": "O 94%"}, {"frequency_cm-1": 219, "symmetry": "Bu (⊥ b)", "relative_intensity": 0, "raman_active": false, "kinetic_energy": "O 67%, V 29%"}, {"frequency_cm-1": 228, "symmetry": "Au (∥ b)", "relative_intensity": 2, "raman_active": false, "kinetic_energy": "V 69%, O 28%"}, {"frequency_cm-1": 234, "symmetry": "Au (∥ b)", "relative_intensity": 3, "raman_active": false, "kinetic_energy": "V 50%, O 47%"}, {"frequency_cm-1": 236, "symmetry": "Ag", "relative_intensity": null, "raman_active": true, "kinetic_energy": "O 69%, V 27%"}, {"frequency_cm-1": 240, "symmetry": "Bu (⊥ b)", "relative_intensity": 2, "raman_active": false, "kinetic_energy": "V 50%, O 47%"}, {"frequency_cm-1": 244, "symmetry": "Bg", "relative_intensity": null, "raman_active": true, "kinetic_energy": "O 85%"}, {"frequency_cm-1": 258, "symmetry": "Au (∥ b)", "relative_intensity": 1, "raman_active": false, "kinetic_energy": "O 55%, V 45%"}, {"frequency_cm-1": 266, "symmetry": "Au (∥ b)", "relative_intensity": 0, "raman_active": false, "kinetic_energy": "O 67%, V 32%"}, {"frequency_cm-1": 269, "symmetry": "Bg", "relative_intensity": null, "raman_active": true, "kinetic_energy": "O 94%"}, {"frequency_cm-1": 274, "symmetry": "Bu (⊥ b)", "relative_intensity": 2, "raman_active": false, "kinetic_energy": "O 55%, V 44%"}, {"frequency_cm-1": 287, "symmetry": "Ag", "relative_intensity": null, "raman_active": true, "kinetic_energy": "O 82%"}, {"frequency_cm-1": 304, "symmetry": "Bu (⊥ b)", "relative_intensity": 3, "raman_active": false, "kinetic_energy": "O 84%"}, {"frequency_cm-1": 320, "symmetry": "Ag", "relative_intensity": null, "raman_active": true, "kinetic_energy": "O 94%"}, {"frequency_cm-1": 322, "symmetry": "Bu (⊥ b)", "relative_intensity": 6, "raman_active": false, "kinetic_energy": "O 64%, V 36%"}, {"frequency_cm-1": 340, "symmetry": "Bu (⊥ b)", "relative_intensity": 2, "raman_active": false, "kinetic_energy": "O 56%, V 44%"}, {"frequency_cm-1": 343, "symmetry": "Au (∥ b)", "relative_intensity": 0, "raman_active": false, "kinetic_energy": "O 90%"}, {"frequency_cm-1": 344, "symmetry": "Bg", "relative_intensity": null, "raman_active": true, "kinetic_energy": "O 89%"}, {"frequency_cm-1": 353, "symmetry": "Au (∥ b)", "relative_intensity": 0, "raman_active": false, "kinetic_energy": "O 78%, V 21%"}, {"frequency_cm-1": 359, "symmetry": "Ag", "relative_intensity": null, "raman_active": true, "kinetic_energy": "O 92%"}, {"frequency_cm-1": 366, "symmetry": "Bg", "relative_intensity": null, "raman_active": true, "kinetic_energy": "O 96%"}, {"frequency_cm-1": 371, "symmetry": "Bu (⊥ b)", "relative_intensity": 2, "raman_active": false, "kinetic_energy": "O 80%, V 17%"}, {"frequency_cm-1": 371, "symmetry": "Ag", "relative_intensity": null, "raman_active": true, "kinetic_energy": "O 83%, V 16%"}, {"frequency_cm-1": 387, "symmetry": "Bu (⊥ b)", "relative_intensity": 4, "raman_active": false, "kinetic_energy": "O 81%, V 19%"}, {"frequency_cm-1": 394, "symmetry": "Bg", "relative_intensity": null, "raman_active": true, "kinetic_energy": "O 91%"}, {"frequency_cm-1": 399, "symmetry": "Ag", "relative_intensity": null, "raman_active": true, "kinetic_energy": "O 77%, V 21%"}, {"frequency_cm-1": 412, "symmetry": "Bu (⊥ b)", "relative_intensity": 0, "raman_active": false, "kinetic_energy": "O 72%, V 28%"}, {"frequency_cm-1": 418, "symmetry": "Ag", "relative_intensity": null, "raman_active": true, "kinetic_energy": "O 87%"}, {"frequency_cm-1": 423, "symmetry": "Bu (⊥ b)", "relative_intensity": 0, "raman_active": false, "kinetic_energy": "O 64%, V 35%"}, {"frequency_cm-1": 424, "symmetry": "Bg", "relative_intensity": null, "raman_active": true, "kinetic_energy": "O 95%"}, {"frequency_cm-1": 430, "symmetry": "Au (∥ b)", "relative_intensity": 0, "raman_active": false, "kinetic_energy": "O 90%"}, {"frequency_cm-1": 442, "symmetry": "Au (∥ b)", "relative_intensity": 16, "raman_active": false, "kinetic_energy": "O 70%, V 28%"}, {"frequency_cm-1": 465, "symmetry": "Au (∥ b)", "relative_intensity": 1, "raman_active": false, "kinetic_energy": "O 72%, V 27%", "motion": "stretches V–O"}, {"frequency_cm-1": 471, "symmetry": "Ag", "relative_intensity": null, "raman_active": true, "kinetic_energy": "O 97%"}, {"frequency_cm-1": 488, "symmetry": "Ag", "relative_intensity": null, "raman_active": true, "kinetic_energy": "O 90%", "motion": "shifts OH groups"}, {"frequency_cm-1": 496, "symmetry": "Bu (⊥ b)", "relative_intensity": 18, "raman_active": false, "kinetic_energy": "O 76%, V 24%", "motion": "stretches V–O"}, {"frequency_cm-1": 517, "symmetry": "Bg", "relative_intensity": null, "raman_active": true, "kinetic_energy": "O 87%"}, {"frequency_cm-1": 569, "symmetry": "Bu (⊥ b)", "relative_intensity": 3, "raman_active": false, "kinetic_energy": "O 65%, V 32%", "motion": "shifts OH groups"}, {"frequency_cm-1": 718, "symmetry": "Au (∥ b)", "relative_intensity": 29, "raman_active": false, "kinetic_energy": "O 64%, V 35%", "motion": "stretches V–O"}, {"frequency_cm-1": 722, "symmetry": "Bu (⊥ b)", "relative_intensity": 48, "raman_active": false, "kinetic_energy": "O 73%, V 27%", "motion": "stretches V–O"}, {"frequency_cm-1": 737, "symmetry": "Ag", "relative_intensity": null, "raman_active": true, "kinetic_energy": "O 73%, V 26%", "motion": "stretches V–O"}, {"frequency_cm-1": 758, "symmetry": "Bg", "relative_intensity": null, "raman_active": true, "kinetic_energy": "O 71%, V 29%", "motion": "stretches V–O"}, {"frequency_cm-1": 769, "symmetry": "Bu (⊥ b)", "relative_intensity": 32, "raman_active": false, "kinetic_energy": "O 81%, V 19%", "motion": "stretches V–O"}, {"frequency_cm-1": 819, "symmetry": "Ag", "relative_intensity": null, "raman_active": true, "kinetic_energy": "O 83%, V 16%", "motion": "stretches V–O"}, {"frequency_cm-1": 828, "symmetry": "Au (∥ b)", "relative_intensity": 32, "raman_active": false, "kinetic_energy": "O 66%, V 33%", "motion": "stretches V–O"}, {"frequency_cm-1": 837, "symmetry": "Bg", "relative_intensity": null, "raman_active": true, "kinetic_energy": "O 66%, V 33%", "motion": "stretches V–O"}, {"frequency_cm-1": 850, "symmetry": "Bu (⊥ b)", "relative_intensity": 19, "raman_active": false, "kinetic_energy": "O 76%, V 24%", "motion": "stretches V–O"}, {"frequency_cm-1": 862, "symmetry": "Ag", "relative_intensity": null, "raman_active": true, "kinetic_energy": "O 82%, V 17%", "motion": "stretches V–O"}, {"frequency_cm-1": 878, "symmetry": "Ag", "relative_intensity": null, "raman_active": true, "kinetic_energy": "O 88%", "motion": "stretches V–O"}, {"frequency_cm-1": 887, "symmetry": "Bu (⊥ b)", "relative_intensity": 28, "raman_active": false, "kinetic_energy": "O 81%, V 18%", "motion": "stretches V–O"}, {"frequency_cm-1": 900, "symmetry": "Ag", "relative_intensity": null, "raman_active": true, "kinetic_energy": "O 68%, V 32%", "motion": "stretches V–O"}, {"frequency_cm-1": 906, "symmetry": "Bu (⊥ b)", "relative_intensity": 10, "raman_active": false, "kinetic_energy": "O 73%, V 25%", "motion": "stretches V–O"}, {"frequency_cm-1": 919, "symmetry": "Bu (⊥ b)", "relative_intensity": 15, "raman_active": false, "kinetic_energy": "O 81%", "motion": "stretches V–O"}, {"frequency_cm-1": 923, "symmetry": "Ag", "relative_intensity": null, "raman_active": true, "kinetic_energy": "O 56%, H 29%, V 15%", "motion": "stretches V–O"}, {"frequency_cm-1": 964, "symmetry": "Ag", "relative_intensity": null, "raman_active": true, "kinetic_energy": "H 66%, O 25%", "motion": "turns OH groups"}, {"frequency_cm-1": 981, "symmetry": "Bu (⊥ b)", "relative_intensity": 3, "raman_active": false, "kinetic_energy": "H 89%", "motion": "turns OH groups"}, {"frequency_cm-1": 1065, "symmetry": "Bg", "relative_intensity": null, "raman_active": true, "kinetic_energy": "H 94%", "motion": "turns OH groups"}, {"frequency_cm-1": 1077, "symmetry": "Au (∥ b)", "relative_intensity": 3, "raman_active": false, "kinetic_energy": "H 92%", "motion": "turns OH groups"}, {"frequency_cm-1": 3124, "symmetry": "Bu (⊥ b)", "relative_intensity": 100, "raman_active": false, "kinetic_energy": "H 94%", "motion": "stretches O–H"}, {"frequency_cm-1": 3129, "symmetry": "Ag", "relative_intensity": null, "raman_active": true, "kinetic_energy": "H 93%", "motion": "stretches O–H"}]}}, "ground_state": {"method": "r²SCAN+U", "program": "dft", "energy_above_hull_meV_per_atom": 0, "magnetic_order": "antiferromagnetic"}, "notes_on_the_results": {"notes": ["No line or strength counts as a value, since the structure is unstable.", "The Born charges, as means over directions and each element's atoms, are 2.78 for Sr, 3.63 for V, −1.92 for O and 0.81 for H. A line's dipole needn't follow from the mean Born charges, since their principal values run from 2.66 to 4.62 for V, from −3.72 to −0.78 for O and from 0.23 to 1.87 for H.", "An imaginary frequency means that in r²SCAN+U the crystal would distort along that vibration. Moving the atoms along the vibration at 26i cm⁻¹ would lower the space group to P2_1."]}, "run_times": {"this_property": ["r²SCAN+U finite-difference Γ-point phonons with their ground state (30 atoms, 36 k-points, spin-polarised): 35 min on 16 vCPUs (AMD EPYC).", "r²SCAN+U single point with Berry-phase polarisation, 56 runs (30 atoms, 80 k-points, spin-polarised): 33 to 95 s each on 16 vCPUs (AMD EPYC), summing to 61 min.", "HSE06 single point (30 atoms, 18 k-points, spin-polarised): 8.3 min on 16 vCPUs (AMD EPYC).", "HSE06 DFPT permittivity and Born charges with their ground state (30 atoms, 18 k-points, further k-points of its own for the field's response, spin-polarised): 8.1 min on 32 vCPUs (AMD EPYC).", "Together these used 32 vCPU-hours."]}}